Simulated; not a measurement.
{"step": "Rh(C2H4)2* → Rh(C2H4)* + C2H4*", "face": "MnP-type RhSi(011)", "about": "Part of a network of reactions for the thermal atomic layer deposition of RhSi on itself. The slab was cut from the crystal at rev-vdW-DF2's lattice (a = 5.570, b = 3.107, c = 6.393 Å), and is 7.0 Å thick, with its lowest 50% of atoms held and Si outermost. In rev-vdW-DF2 it had the lowest surface energy of 38 endings of 9 low-index faces that aren't polar, each in its smallest cell, at chemical potentials midway between those of the film's equilibria with its two neighbouring solids. In rev-vdW-DF2's tests of this slab with Cl, CO and an adatom, a finer k-mesh than the energies' moved an energy of adsorption by up to 0.02 eV (1.2%), and more held layers by 0.05 eV (3.8%), where the percentages are of those energies' mean size. The film is taken to be this form of the crystal, though it may grow in another, or be amorphous.", "method": "Plane-wave PAW DFT in our DFT code. rev-vdW-DF2 made the structures and vibrations, from starts that learned potentials proposed, and r²SCAN+rVV10, optB88-vdW and RPBE are single points on those structures. optB88-vdW is close kin to rev-vdW-DF2, so their agreement shows little, and RPBE has no dispersion, so it binds large fragments too weakly. A star marks what is adsorbed. Each fragment is alone in its cell on a clean face, where a film that grows is crowded and rough. Energies are electronic, with no zero-point energy unless they say so. The slab is Rh48Si48, with its lowest 48 atoms held, in a cell of 1.58 nm² by 25 Å, with a dipole correction. Its k-mesh is 2×2 shifted for structures and 2×2 shifted for energies, which are extrapolated from a Gaussian smearing of 0.2 eV. Each energy had a search for lower electronic states. rev-vdW-DF2's also tested for a magnet, and the other methods have spin only where it found one. Wavenumbers are with the slab held still, so by the reduced mass the stretch of a bond to one of its atoms is too low, by up to about half where that atom is much the lighter. Reactants and products are each at their lowest found, and apart, from runs that aren't among those timed here. Atoms count as bonded within 1.22 times the sum of their covalent radii plus 0.1 Å, and hollows of different stacking aren't told apart.", "search": "The learned potential PET-MAD began 32 scans, and refined the lowest, which it also tried at 24 other places. Another learned potential climbed from 32 copies of the lowest tops. DFT tried 2 of the lowest paths, and a lower one may exist. Moves between sites and conformers are taken to be faster than the step. One calculator jumped between all these structures, which is the likely cause of any warning on its trajectory's energy.", "known_errors": ["Against 15 barriers of small molecules on Ru, Rh, Ir and NiAl, derived from measurements (three are those of functionals that match molecular beams, one of them RPBE), the mean absolute error was 0.41 eV (46% of the mean size) in rev-vdW-DF2, 0.50 (55%) in r²SCAN+rVV10, 0.35 (39%) in optB88-vdW and 0.16 (18%) in RPBE. On average rev-vdW-DF2 put the 7 from the gas 0.56 eV (77%) too low, the 5 splittings on the surface 0.29 eV (31%) too low and the 3 recombinations 0.28 eV (22%) too high. In rev-vdW-DF2, 29 differences between them of over 0.2 eV (0.87 on average) were 58% off, and 86% had the right sign. So rev-vdW-DF2 missed our pass mark (0.2 eV and 25%, with differences under 50% off and 85% right in sign). RPBE met it. Trends between faces are barely tested. No measured case had a halogen, a precursor or a large ligand, or was on Mo or a silicide.", "In all 26 whole reactions that were checked against tabulated enthalpies (of metal halides, carbonyls and RuO₄), all four methods put the way from the gaseous precursor to the film too far uphill, by a mean 1.6 to 1.9 eV a molecule (47% to 57% of the mean size). Their spread doesn't show this error, and how it's shared among the steps is unknown.", "A random 162 steps were searched again on PET-MAD alone, about three times as hard and from another seed. In rev-vdW-DF2 its top was over 0.1 eV lower (about 14% of a typical barrier) in 24, and that much higher in 11. Only 10 of the lower ones were converged saddles that lead to the products, and those were at most 0.5 eV lower.", "As a test of the program alone, VASP made r²SCAN+rVV10 single points on the same structures for 1099 steps of smaller fragments without spin. Its barriers differed from our DFT code's by a mean 0.004 eV (0.6% of their mean size), and by at most 0.03."], "outcome": "The top is a saddle that was converged on DFT's forces, with a negative curvature along its mode. DFT relaxations from its two sides gave the structures before and after it. Those could stop at 0.05 eV/Å, so either may be a shelf and no true minimum.", "top_above_the_reactants_eV": {"rev-vdW-DF2": 0.91, "r²SCAN+rVV10": 0.96, "optB88-vdW": 0.9, "RPBE": 0.73, "range": "0.23 eV, 26% of their mean size (0.06 eV without RPBE)"}, "reaction_energy_eV": {"rev-vdW-DF2": 0.05, "r²SCAN+rVV10": 0.05, "optB88-vdW": -0.03, "RPBE": -0.22, "range": "0.27 eV, of values near zero (0.08 eV without RPBE)", "signs": "differ, but only by RPBE's"}, "rates": {"about": "By transition-state theory, at kT/h over the highest in free energy of the top and the two sides, with no tunnelling, diffusion or count of equivalent paths. Where two fragments meet, a constant is per site, and is to be multiplied by both coverages. The adsorbate's atoms vibrate harmonically on a rigid slab, with imaginary modes and those under 50 cm⁻¹ raised to that, which understates the entropy of what is loosely bound.", "°C": [200, 300, 400], "forward": {"rev-vdW-DF2_zero_point_change_to_the_top_eV": -0.08, "rev-vdW-DF2_prefactor_over_the_top_at_300_°C_per_s": "2.0e+13", "log10_rate_constant_per_s": {"rev-vdW-DF2": [4.4, 6.0, 7.2], "r²SCAN+rVV10": [3.8, 5.6, 6.8], "optB88-vdW": [4.5, 6.1, 7.3], "RPBE": [6.3, 7.6, 8.5], "range": [2.5, 2.0, 1.7], "range_without_RPBE": [0.7, 0.5, 0.5]}}, "backward": {"rev-vdW-DF2_zero_point_change_to_the_top_eV": -0.05, "rev-vdW-DF2_prefactor_over_the_top_at_300_°C_per_s": "1.9e+13", "log10_rate_constant_per_s": {"rev-vdW-DF2": [4.5, 6.1, 7.3], "r²SCAN+rVV10": [4.0, 5.7, 6.9], "optB88-vdW": [3.9, 5.6, 6.8], "RPBE": [3.6, 5.4, 6.6], "range": [0.9, 0.7, 0.7], "range_without_RPBE": [0.6, 0.5, 0.5]}}}, "in_rev-vdW-DF2": {"apart": {"Rh(C2H4)2*": "Rh to 4 Rh and 2 Si", "Rh(C2H4)*": "Rh to 4 Rh and 2 Si", "C2H4*": "C to 1 Si (×2)"}, "along_the_path": {"before": {"eV_against_the_top_on_the_structures_mesh": -0.52, "parting_Rh1–C11_Å": 2.49, "bonded": "Rh to 4 Rh and 2 Si; C to 1 Si; C to 1 Rh"}, "top": {"eV_against_the_top_on_the_structures_mesh": 0.0, "parting_Rh1–C11_Å": 3.25, "bonded": "Rh to 4 Rh and 2 Si; C to 1 Si (×2)"}, "after": {"eV_against_the_top_on_the_structures_mesh": -0.68, "parting_Rh1–C11_Å": 4.28, "bonded": "Rh to 4 Rh and 2 Si; C to 1 Rh; C to 1 Si"}}, "at_the_top": {"bonds_to_the_slab_Å": {"Rh1–Si(s)": [2.27, 2.48], "Rh1–Rh(s)": [2.72, 2.81, 2.93, 3.04], "C8–Si(s)": [2.03], "C11–Si(s)": [2.42]}, "own_bonds_Å": {"Rh1–C2": 2.15, "Rh1–C5": 2.17, "C2–C5": 1.41, "C8–C11": 1.42}, "bader_charge_e": -0.76, "bader_charges_e": {"Rh1": -0.29, "C2": -0.11, "C5": -0.12, "C8": -0.46, "C11": -0.12}, "work_function_eV": {"clean": 4.84, "with_it": 4.36}, "d_band_centre_of_the_bonded_atoms_when_clean_eV": -2.06, "largest_move_of_a_slab_atom_Å": 0.25, "wavenumbers_cm-1": "79i 74 82 95 112 124 136 165 175 196 319 365 434 527 645 735 770 783 821 865 878 911 939 1146 1178 1181 1193 1384 1410 1442 1477 3004 3010 3012 3060 3071 3092 3096 3163", "structure_Å": "Rh1 0.00 0.00 1.02; C2 -0.94 -1.28 2.47; H3 -1.31 -2.21 2.04; H4 -1.71 -0.70 2.98; C5 0.42 -1.15 2.82; H6 1.10 -1.99 2.68; H7 0.74 -0.42 3.57; C8 -3.29 2.23 2.23; H9 -3.84 3.17 2.34; H10 -3.83 1.34 2.55; C11 -1.88 2.25 2.42; H12 -1.33 3.19 2.41; H13 -1.33 1.37 2.73; Si(s) -0.01 0.18 -1.46; Rh(s) -2.32 -0.15 -0.76; Rh(s) 2.09 1.29 -0.79; Rh(s) -0.63 2.31 -0.45; Rh(s) -0.29 -2.14 -0.64; Si(s) 1.86 -0.97 0.15; Si(s) -2.92 2.06 0.25"}}, "run_times": ["a search for a fragment's poses with the learned potential PET-MAD (109 atoms): 1,370 s on 16 vCPUs (Intel Xeon).", "a search for a step's saddles with the learned potential PET-MAD (109 atoms): 1,911 s on 16 vCPUs (AMD EPYC).", "rev-vdW-DF2 search for a saddle and its ends in our DFT code, with the learned potential PET-MAD choosing the steps, 2 runs (109 atoms): 394 to 833 s each on 16 vCPUs (AMD EPYC).", "rev-vdW-DF2 relaxation of a slab in our DFT code (96 atoms): 34 s on 16 vCPUs (AMD EPYC).", "rev-vdW-DF2 single point on a slab in our DFT code, with a search for lower electronic states, 3 runs (96 to 109 atoms): 30 to 255 s each on 16 vCPUs (AMD EPYC).", "r²SCAN+rVV10 single point on a slab in our DFT code, with a search for lower electronic states, 2 runs (96 to 109 atoms): 138 to 254 s each on 16 vCPUs (AMD EPYC).", "optB88-vdW single point on a slab in our DFT code, with a search for lower electronic states, 2 runs (96 to 109 atoms): 26 to 43 s each on 16 vCPUs (AMD EPYC).", "RPBE single point on a slab in our DFT code, with a search for lower electronic states, 2 runs (96 to 109 atoms): 19 to 60 s each on 16 vCPUs (AMD EPYC, Intel Xeon).", "searches for saddles and their ends with a learned potential, and not DFT (109 atoms): 34 s on one shared H100.", "rev-vdW-DF2 force constants of an adsorbate by finite differences in our DFT code, 3 runs (109 atoms): 560 to 1,211 s each on 16 vCPUs (AMD EPYC, Intel Xeon)."]}